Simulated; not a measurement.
{"material": "AlN with Li on 12.5% of the cation sites and V on 12.5% of the cation sites, stress-free", "series": ["AlN with 6 Li on cation sites and 6 X on cation sites, in a cell of 48 formula units, stress-free: the element X changes", "AlN with n Li on cation sites and n V on cation sites, in a cell of 48 formula units, stress-free: the number n changes"], "method": "Plane-wave PAW DFT in our DFT code, with static nuclei, in a neutral periodic cell of 48 formula units, Al36Li6V6N48. Structures were searched with the learned potential PET-MAD, which also proposed the steps, and relaxed on r²SCAN+rVV10's forces at the k-point (¼, ¼, ¼). Values in r²SCAN, PBEsol and LDA are each relaxed again in that functional, on its own lattice, and HSE06's are single points on the r²SCAN+rVV10 structures. Energies, gaps and charges are taken on four k-points that include Γ, after a search for lower electronic states, which also tries spin in the main method, and in the others if the gap is narrow. A gap is between the last filled and the first empty level there, a defect's included. The smooth cutoff is centred at 570 eV, or 510 eV in HSE06. The cell's size and c/a are free, and it keeps its hexagonal or cubic shape. The cations are in one fixed quasi-random arrangement. Coordinations are Hoppe's effective ones, with their weighted bond lengths. The layered structure is the wurtzite's own cell, relaxed with each column's mean buckling held at zero, so it needn't be a minimum. Rock salt and zinc blende have a quasi-random arrangement of their own. Two cells' levels are lined up by the mean electrostatic potential at their N atoms. There is no vibrational, surface or interface energy.", "known_errors": ["The checks against measurements give mean differences, for r²SCAN+rVV10 unless another method is named. Our marks were set beforehand. A value's is in brackets, and changes between compositions or stresses have to be within 50% of their size, with 80% going the right way.", "The lattice constant a, against AlScN and GaScN films: 0.8% off on 13 values (mark 1%); the changes are 31% off; 9 of 9 go the right way. This met our marks.", "The ratio c/a, against AlScN, AlBN, GaScN and ZnMgO films: 0.9% off on 20 values (mark 1.5%); the changes are 33% off; 12 of 12 go the right way. This met our marks.", "The HSE06 gap, against AlScN, AlBN, AlYN and ZnMgO films: 12% off on 13 values (mark 10%); the changes are 39% off; 7 of 8 go the right way. This missed our marks.", "The dopant's share past which rock salt is lower than wurtzite, against where it first appears in films: 33% off on 4 values (mark 25%). This missed our marks. It's 49% against 35 to 40% in AlScN, 37% against 58% in ZnMgO, and 19% against 30% in AlCrN.", "Other dopants weren't checked, nor the effects of vacancies or strain.", "VASP's r²SCAN+rVV10 differs by 1% on 7 energies (of 339 meV per formula unit on average).", "In undoped crystals, on 33 energies (of 350 meV per formula unit on average), the differences from the RPA are 3% for r²SCAN+rVV10, 5% for r²SCAN, 9% for PBEsol, 6% for LDA and 4% for HSE06.", "A doped cell's stress-free phases are searched twice, the second time harder. So a lower form may remain.", "Another quasi-random arrangement of the dopants changed 36 energies between phases by 5% on average, and 27 meV per formula unit at most."], "doubts": ["Some of these results are doubtful; see the notes after them."], "energy_over_the_wurtzite_phase_meV_per_formula_unit": {"layered hexagonal (held flat)": {"r²SCAN+rVV10": 42.0, "HSE06": 61.5, "methods_agree_on_the_sign": "yes among these, but the wurtzite phase isn't kept in r²SCAN, PBEsol and LDA"}, "rock salt": {"r²SCAN+rVV10": 41.2, "HSE06": 70.8, "methods_agree_on_the_sign": "yes among these, but the wurtzite phase isn't kept in r²SCAN, PBEsol and LDA"}, "zinc blende": {"r²SCAN+rVV10": -23.3, "HSE06": -3.5, "methods_agree_on_the_sign": "yes among these, but the wurtzite phase isn't kept in r²SCAN, PBEsol and LDA"}}, "lowest_of_these": {"r²SCAN+rVV10": "zinc blende", "HSE06": "zinc blende"}, "changes": {"from": "AlN, stress-free", "the layered hexagonal (held flat) phase's energy over the wurtzite phase's, in meV per formula unit": {"r²SCAN+rVV10": -175.4, "HSE06": -154.4, "methods_agree_on_the_sign": "yes among these, but the wurtzite phase isn't kept in r²SCAN, PBEsol and LDA"}, "the rock salt phase's energy over the wurtzite phase's, in meV per formula unit": {"r²SCAN+rVV10": -259.7, "HSE06": -219.6, "methods_agree_on_the_sign": "yes among these, but the wurtzite phase isn't kept in r²SCAN, PBEsol and LDA"}, "the zinc blende phase's energy over the wurtzite phase's, in meV per formula unit": {"r²SCAN+rVV10": -71.2, "HSE06": -55.8, "methods_agree_on_the_sign": "yes among these, but the wurtzite phase isn't kept in r²SCAN, PBEsol and LDA"}, "the wurtzite phase's gap, in eV": {"r²SCAN+rVV10": -4.86, "HSE06": -4.88, "methods_agree_on_the_sign": "yes among these, but the wurtzite phase isn't kept in r²SCAN, PBEsol and LDA"}, "the wurtzite phase's last filled and first empty levels, in eV": {"HSE06": [1.9, -2.98]}}, "phases": {"wurtzite": {"search": "PET-MAD relaxed 27 starts, of which 0 kept this phase, and r²SCAN+rVV10 refined 2.", "r²SCAN+rVV10": {"a_A": 3.141, "c_A": 4.947, "c_over_a": 1.575, "mean_u": 0.3911, "least_and_most_buckling_of_a_column_A": [-0.14, 0.68], "volume_per_cation_site_A3": 21.13, "by_element": {"Al": {"coordination": 3.9, "bond_A": 1.881, "bader_charge_e": 2.5}, "V": {"coordination": 3.8, "bond_A": 1.836, "bader_charge_e": 1.95}, "Li": {"coordination": 3.7, "bond_A": 2.021, "bader_charge_e": 0.88}, "N": {"coordination": 3.8, "bond_A": 1.885, "bader_charge_e": -2.23}}, "moment_muB": 2.0}, "gap_eV": {"r²SCAN+rVV10": 0.03, "HSE06": 0.75}}, "layered hexagonal (held flat)": {"r²SCAN+rVV10": {"a_A": 3.305, "c_A": 4.162, "c_over_a": 1.259, "mean_u": 0.5, "least_and_most_buckling_of_a_column_A": [0.0, 0.0], "volume_per_cation_site_A3": 19.68, "by_element": {"Al": {"coordination": 4.5, "bond_A": 1.931, "bader_charge_e": 2.52}, "V": {"coordination": 4.3, "bond_A": 1.876, "bader_charge_e": 1.99}, "Li": {"coordination": 4.8, "bond_A": 2.053, "bader_charge_e": 0.87}, "N": {"coordination": 4.4, "bond_A": 1.934, "bader_charge_e": -2.25}}}, "r²SCAN": {"a_A": 3.309, "c_A": 4.17}, "PBEsol": {"a_A": 3.315, "c_A": 4.159}, "LDA": {"a_A": 3.289, "c_A": 4.117}, "gap_eV": {"r²SCAN+rVV10": 0.0, "r²SCAN": 0.0, "PBEsol": 0.03, "LDA": 0.07, "HSE06": 0.61}, "last_filled_and_first_empty_levels'_shifts_from_the_wurtzite_phase_eV": {"HSE06": [-0.4, -0.54]}}, "rock salt": {"search": "PET-MAD relaxed 51 starts, of which 51 kept this phase, and r²SCAN+rVV10 refined 2.", "r²SCAN+rVV10": {"a_A": 4.06, "volume_per_cation_site_A3": 16.74, "by_element": {"Al": {"coordination": 5.8, "bond_A": 2.014, "bader_charge_e": 2.54}, "V": {"coordination": 4.5, "bond_A": 1.907, "bader_charge_e": 2.03}, "Li": {"coordination": 5.9, "bond_A": 2.104, "bader_charge_e": 0.88}, "N": {"coordination": 5.6, "bond_A": 2.012, "bader_charge_e": -2.27}}}, "r²SCAN": {"a_A": 4.066}, "PBEsol": {"a_A": 4.066}, "LDA": {"a_A": 4.03}, "gap_eV": {"r²SCAN+rVV10": 0.6, "r²SCAN": 0.62, "PBEsol": 0.41, "LDA": 0.36, "HSE06": 1.37}, "last_filled_and_first_empty_levels'_shifts_from_the_wurtzite_phase_eV": {"HSE06": [-0.39, 0.23]}}, "zinc blende": {"search": "PET-MAD relaxed 51 starts, of which 51 kept this phase, and r²SCAN+rVV10 refined 2.", "r²SCAN+rVV10": {"a_A": 4.393, "volume_per_cation_site_A3": 21.19, "by_element": {"Al": {"coordination": 3.9, "bond_A": 1.884, "bader_charge_e": 2.49}, "V": {"coordination": 3.8, "bond_A": 1.806, "bader_charge_e": 1.98}, "Li": {"coordination": 3.7, "bond_A": 2.022, "bader_charge_e": 0.87}, "N": {"coordination": 3.8, "bond_A": 1.883, "bader_charge_e": -2.22}}}, "r²SCAN": {"a_A": 4.4}, "PBEsol": {"a_A": 4.401}, "LDA": {"a_A": 4.364}, "gap_eV": {"r²SCAN+rVV10": 0.2, "r²SCAN": 0.2, "PBEsol": 0.13, "LDA": 0.12, "HSE06": 0.93}, "last_filled_and_first_empty_levels'_shifts_from_the_wurtzite_phase_eV": {"HSE06": [-0.01, 0.16]}}}, "r²SCAN+rVV10_structure_of_the_wurtzite_phase": {"cell_A": [[9.422, 0.0, 0.0], [0.0, 10.879, 0.0], [0.0, 0.0, 9.893]], "fractional_positions": {"Al": "0.9857 0.0010 0.0057; 0.1642 0.2518 0.9998; 0.0042 0.1650 0.2566; 0.1642 0.4101 0.2545; 0.0069 0.9968 0.5073; 0.1721 0.2431 0.5115; 0.0059 0.1653 0.7529; 0.1657 0.4106 0.7483; 0.9984 0.4976 0.9970; 0.9937 0.6653 0.2598; 0.1665 0.9257 0.2586; 0.9994 0.5014 0.5093; 0.1642 0.7541 0.5093; 0.0019 0.6666 0.7480; 0.1755 0.9060 0.7644; 0.3320 0.1669 0.2501; 0.4970 0.4122 0.2499; 0.4969 0.2435 0.5137; 0.3284 0.4950 0.0036; 0.4916 0.7595 0.9818; 0.4984 0.9303 0.2605; 0.4985 0.7542 0.4984; 0.5251 0.9074 0.7246; 0.8324 0.2510 0.9955; 0.6623 0.1628 0.2506; 0.6715 0.0018 0.4968; 0.8341 0.2419 0.5070; 0.6643 0.1657 0.7498; 0.8335 0.4134 0.7510; 0.6649 0.5030 0.9901; 0.8269 0.7567 0.9952; 0.8292 0.9243 0.2541; 0.6638 0.4972 0.5099; 0.8376 0.7551 0.5062; 0.6713 0.6647 0.7471; 0.8422 0.9184 0.7550", "V": "0.1592 0.7470 0.0030; 0.5003 0.2559 0.9921; 0.3336 0.6699 0.2299; 0.3296 0.4982 0.4940; 0.8326 0.4166 0.2507; 0.6680 0.6694 0.2487", "Li": "0.3326 0.0084 0.0015; 0.3337 0.0054 0.4674; 0.3446 0.1606 0.7599; 0.5047 0.4112 0.7441; 0.3394 0.6699 0.7408; 0.6513 0.0020 0.9936", "N": "0.9967 0.0022 0.1953; 0.1615 0.2514 0.1913; 0.0012 0.1654 0.4457; 0.1610 0.4186 0.4431; 0.0144 0.9987 0.7003; 0.1601 0.2516 0.6961; 0.9989 0.1666 0.9471; 0.1638 0.4196 0.9426; 0.9971 0.4988 0.1947; 0.1575 0.7479 0.1951; 0.9975 0.6632 0.4461; 0.1568 0.9086 0.4424; 0.0005 0.4989 0.6973; 0.1599 0.7493 0.6956; 0.9950 0.6641 0.9482; 0.1430 0.8970 0.9590; 0.3308 0.0012 0.2074; 0.5030 0.2519 0.1890; 0.3339 0.1859 0.4350; 0.5005 0.4216 0.4406; 0.3589 0.9662 0.7899; 0.5103 0.2437 0.6927; 0.3413 0.1897 0.9633; 0.4970 0.4224 0.9592; 0.3290 0.4956 0.1984; 0.5008 0.7551 0.1922; 0.3320 0.6671 0.4280; 0.5127 0.9128 0.4472; 0.3196 0.4959 0.6619; 0.5187 0.7436 0.6790; 0.3265 0.6652 0.9780; 0.4691 0.9134 0.9068; 0.6654 0.0010 0.2023; 0.8344 0.2574 0.1954; 0.6691 0.1704 0.4397; 0.8335 0.4151 0.4355; 0.6839 0.0017 0.6874; 0.8379 0.2481 0.6964; 0.6645 0.1801 0.9430; 0.8328 0.4189 0.9461; 0.6667 0.4989 0.1925; 0.8310 0.7486 0.1926; 0.6705 0.6627 0.4296; 0.8387 0.9162 0.4442; 0.6841 0.5049 0.6908; 0.8374 0.7506 0.6951; 0.6617 0.6703 0.9450; 0.8353 0.9140 0.9416"}}, "notes_on_the_results": {"doubts": ["In r²SCAN, the wurtzite phase had 1 of its 24 columns turn over. It ended with a mean buckling of 0.54 Å, 0 columns flat, and its atoms 0.11 Å rms sideways from their sites.", "In PBEsol, the wurtzite phase had 1 of its 24 columns turn over. It ended with a mean buckling of 0.52 Å, 0 columns flat, and its atoms 0.11 Å rms sideways from their sites.", "In LDA, the wurtzite phase had 1 of its 24 columns turn over. It ended with a mean buckling of 0.51 Å, 0 columns flat, and its atoms 0.11 Å rms sideways from their sites.", "The search for electronic states lowered the wurtzite phase by 0.64 eV a cell in r²SCAN+rVV10 and 1.23 eV a cell in HSE06. The lower energy is used, but the atoms weren't relaxed again in that state.", "In r²SCAN+rVV10 the wurtzite phase has almost no gap, for which these k-points are few.", "The search for electronic states lowered the layered phase by 0.46 eV a cell in r²SCAN+rVV10, 0.45 eV a cell in r²SCAN, 0.10 eV a cell in PBEsol and 1.34 eV a cell in HSE06. The lower energy is used, but the atoms weren't relaxed again in that state.", "In r²SCAN+rVV10 the layered phase has almost no gap, for which these k-points are few.", "In the r²SCAN+rVV10 relaxation's own k-point and electronic state, the layered phase lies at 38.5 meV per formula unit, and not 42.0.", "In the r²SCAN+rVV10 relaxation's own k-point and electronic state, the rock salt phase lies at 27.9 meV per formula unit, and not 41.2.", "In the r²SCAN+rVV10 relaxation's own k-point and electronic state, the zinc blende phase lies at -37.7 meV per formula unit, and not -23.3."]}, "run_times": ["one phase's search with PET-MAD, and its r²SCAN+rVV10 relaxations in our DFT code, 6 runs (96 atoms): 122 to 339 s each on 8 vCPUs (AMD EPYC 9755, Intel Xeon).", "one route's r²SCAN+rVV10 relaxations and elastic bands in our DFT code, with starts and steps from PET-MAD (96 atoms): 1,026 s on 8 vCPUs (AMD EPYC 9755).", "r²SCAN+rVV10 single points in our DFT code, with a search for lower electronic states and Bader charges (96 atoms): 4,268 s on 8 vCPUs (AMD EPYC 9755).", "the phases, bands and saddle relaxed again in r²SCAN, in our DFT code, with steps from PET-MAD (96 atoms): 244 s on 8 vCPUs (AMD EPYC 9755).", "r²SCAN single points in our DFT code, with a search for lower electronic states (96 atoms): 958 s on 8 vCPUs (AMD EPYC 9755).", "the phases, bands and saddle relaxed again in PBEsol, in our DFT code, with steps from PET-MAD (96 atoms): 321 s on 8 vCPUs (Intel Xeon 6975P-C).", "PBEsol single points in our DFT code, with a search for lower electronic states (96 atoms): 388 s on 8 vCPUs (AMD EPYC 9755).", "the phases, bands and saddle relaxed again in LDA, in our DFT code, with steps from PET-MAD (96 atoms): 155 s on 8 vCPUs (AMD EPYC 9755).", "LDA single points in our DFT code, with a search for lower electronic states (96 atoms): 350 s on 8 vCPUs (AMD EPYC 9755).", "HSE06 single points in our DFT code, with a search for lower electronic states (96 atoms): 258 s on one H100."]}